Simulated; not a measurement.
{"formula": "ZrCoPdAl", "space_group": "F-43m", "property": "Bader charges", "method": {"name": "r²SCAN, with Bader's analysis of the density", "program": "our DFT code", "known_error": "In our tests on over 100 crystals, our DFT code's and VASP's mean charges of an element differed by 0.01 e in the median, and by about 0.3 e at most, in perchlorates, where our DFT code's match a calculation with all the electrons."}, "notes": ["A Bader charge is not an oxidation state: in a salt it's usually smaller, and in an alloy it also counts how the atoms share the space.", "Our own script averages the atoms' charges, and gives any maximum of the density on a bond between two like atoms of a non-metal or metalloid to those atoms.", "Electrons between the atoms, as in an electride, count as an atom's unless the density has a maximum there.", "The remaining notes are on the crystal's structure and ground state.", "r²SCAN puts the magnetic metals Cr, Fe and Co too low in energy beside many of their compounds, so one that has been made can seem unstable, most of all where that element is among its competing phases.", "r²SCAN can give a metal moments that are too large, or that the real one lacks, and can choose the wrong order."], "caution": "The crystal's structure or ground state is in some doubt; see the notes after the results.", "values": {"mean_charges_e": {"Zr": 1.58, "Co": -0.86, "Pd": -1.81, "Al": 1.1}, "mean_basin_volumes_Å3": {"Zr": 13.1, "Co": 16.7, "Pd": 22.2, "Al": 10.3}}, "structure": {"cell": {"a": 6.292}, "sites": [["Zr", "4a", 0, 0, 0], ["Co", "4c", 0.25, 0.25, 0.25], ["Pd", "4d", 0.75, 0.75, 0.75], ["Al", "4b", 0.5, 0.5, 0.5]], "relaxed_in": "r²SCAN", "starting_structure": "a calculated one from the Open Quantum Materials Database"}, "ground_state": {"method": "r²SCAN", "program": "our DFT code", "energy_above_hull_meV_per_atom": 33, "magnetic_order": "antiferromagnetic"}, "notes_on_the_results": {"notes": ["The remaining notes are on the crystal's structure and ground state.", "In its magnetic order, a distortion strains the crystal by up to 0.2%, which is averaged out in the structure that is given."]}, "run_times": {"this_property": ["Our DFT code, r²SCAN single point with Bader charges (8 atoms, 1,728 k-points, spin-polarised): 1.8 min on 16 vCPUs (Intel Xeon)."]}}